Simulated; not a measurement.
{"formula": "CeNiC2", "space_group": "Amm2", "property": "a calculation that gave no result", "of": "relaxed structure and ground state", "method": {"name": "vdW-DF3-opt2", "program": "VASP 6.6.1", "in_general": "The crystal is relaxed with density functional theory in VASP, a plane-wave PAW code, using vdW-DF3-opt2, a nonlocal van der Waals functional, with spin. DFT starts from a learned potential's guess (PET-MAD or PET-OMat) where that lies near the starting structure, and from the starting structure too where the guess goes far. A few collinear magnetic orders are tried wherever a moment survives, and the relaxation keeps the starting symmetry unless such an order lowers it. All this is at 0 K, for perfectly ordered crystals, without zero-point energy, spin–orbit coupling or a Hubbard U. VASP gives the energies, forces and stresses, and our own optimiser moves the atoms and the cell, with the stress corrected for the finite cutoff."}, "notes": ["Its times may leave out other runs that it had begun."], "structure": {"relaxed_in": null, "starting_structure": "a calculated one from the Materials Project", "before_relaxation": {"space_group": "Amm2", "cell": {"a": 3.863, "b": 4.509, "c": 6.059}, "sites": [["Ce", "2a", 0, 0, 0], ["Ni", "2b", 0.5, 0, 0.3945], ["C", "4e", 0.5, 0.1526, 0.7037]]}}, "notes_on_the_results": {"notes": ["The electrons settled in another state when the bands were calculated."]}, "run_times": {"this_calculation": ["VASP, vdW-DF3-opt2 single point, 13 runs: from 60 s (4 atoms, 504 k-points, light settings) to 43 min (8 atoms, 288 k-points, spin-polarised, light settings) on 16 vCPUs, summing to 79 min.", "VASP, vdW-DF3-opt2 single point, 5 runs (16 atoms, spin-polarised): from 3.9 min (120 k-points, light settings) to 1.8 h (144 k-points, light settings) on 32 vCPUs, summing to 2.6 h.", "The learned potential PET-OMat, finite-difference Hessian to precondition DFT's relaxation, 6 runs: from 8 s to 11 s (both of those: 4 atoms) on 4 vCPUs (AMD EPYC), summing to 59 s.", "VASP, vdW-DF3-opt2 relaxation, 5 runs: from 3.5 min (4 atoms, 384 k-points, 3 steps) to 59 min (8 atoms, 486 k-points, spin-polarised, 3 steps) on 16 vCPUs, summing to 1.9 h.", "VASP, vdW-DF3-opt2 relaxation, with its SCF unconverged, 2 runs (16 atoms, 96 k-points, spin-polarised): 50 min to 2.6 h each on 32 vCPUs (Intel Xeon).", "VASP, check of an input that wasn't run, unfinished: 1 s on 32 vCPUs (AMD EPYC).", "VASP, vdW-DF3-opt2 single point with band energies, 2 runs (8 atoms, 486 k-points, bands at 208 k-points, spin-polarised): 23 to 46 min each on 16 vCPUs (AMD EPYC).", "Together these used 263 vCPU-hours."]}}